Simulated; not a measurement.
{"formula": "Mg2Ge", "space_group": "Pnma", "property": "band gap", "method": {"name": "HSE06, without phonons or spin–orbit coupling", "program": "dft", "known_error": "In our tests HSE06 closed several narrow gaps, of up to 0.3 eV, and an optical one of 0.75 eV. A zero can also be false where the real crystal has a lower symmetry."}, "values": {"band_gap_eV": 0.0}, "measured": ["Measured on Mg2Ge (Fm-3m): band gap 0.53 eV (300 K, indirect).", "Measured on Mg2Ge (antifluorite, Fm-3m): band gap 0.54 eV (298 K, indirect).", "Measured on Mg2Ge (Fm-3m): band gap 0.57 eV (0 K, indirect)."], "structure": {"cell": {"a": 7.049, "b": 4.221, "c": 8.043}, "sites": [["Mg", "4c", 0.0312, 0.25, 0.1659], ["Mg", "4c", 0.1399, 0.25, 0.5617], ["Ge", "4c", 0.2524, 0.25, 0.8761]], "relaxed_in": "r²SCAN", "starting_structure": "a calculated one from the Open Quantum Materials Database"}, "ground_state": {"method": "r²SCAN", "program": "dft", "energy_above_hull_meV_per_atom": 93, "band_gap_eV": 0.0, "magnetic_order": "none"}, "notes_on_the_results": {"notes": ["The remaining notes are on the crystal's structure and ground state.", "The crystal lies 93 meV per atom above another structure of this formula, a measured one (COD 9009014) in space group Fm-3m."]}, "run_times": {"this_property": ["HSE06 single point with band energies (12 atoms, 72 k-points, bands at 6 k-points): 21 s on 16 vCPUs (AMD EPYC)."]}}